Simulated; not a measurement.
{"formula": "FePt4", "space_group": "C2", "property": "magnetic moments under pressure", "method": {"name": "r²SCAN, from cells of slightly less and more volume with the shape and atoms relaxed, at 0 K", "program": "dft", "known_error": "In our tests of r²SCAN on three strongly magnetic metals, the net moment's fall with pressure was within 12% of the measured one in two of them, but three times too small in YFe₂, and in 29 crystals whose d ln m/d ln V was 1 or more, another meta-GGA found no magnetic order in half, and typically differed by a factor of two in the rest."}, "notes": ["The values leave out spin–orbit coupling.", "The remaining notes are on the crystal's structure and ground state.", "Another structure of this formula, one from Alexandria in space group I4/m, lies 24 meV per atom below the crystal.", "r²SCAN puts the magnetic metals Cr, Fe and Co too low in energy beside many of their compounds, so one that has been made can seem unstable, most of all where that element is among its competing phases.", "r²SCAN can give a metal moments that are too large, or that the real one lacks, and can choose the wrong order."], "values": {"log_moment_slope_with_log_volume": 0.27, "hydrostatic_bulk_modulus_GPa": 244}, "structure": {"cell": {"a": 9.508, "b": 4.744, "c": 7.138, "beta": 112.22}, "sites": [["Fe", "4c", 0.105, 0, 0.2124], ["Pt", "2a", 0, 0.5288, 0], ["Pt", "2b", 0, 0.1572, 0.5], ["Pt", "4c", 0.1017, 0.6555, 0.7004], ["Pt", "4c", 0.1881, 0.1546, 0.9076], ["Pt", "4c", 0.2001, 0.5031, 0.3947]], "relaxed_in": "r²SCAN", "starting_structure": "a calculated one from the Alexandria database"}, "ground_state": {"method": "r²SCAN", "program": "dft", "energy_above_hull_meV_per_atom": 89, "magnetic_order": "ferromagnetic"}, "notes_on_the_results": {"notes": ["With 2% less and more volume (steps of 0.02 in ln V), and the shape and atoms relaxed, in the same magnetic order, the pressure changes by +5.14 and −4.62 GPa, which is a bulk modulus of 244 GPa. Each 1% of volume changes a by 0.35%, b by 0.34% and c by 0.31%, and the angles too.", "The integral of the spin density's size, which is 1.06 μB per atom, changes by −0.55% when squeezed and by +0.52% when stretched, so d ln m/d ln V is 0.27. The net moment changes by −0.024 and +0.023 μB per formula unit."]}, "run_times": {"this_property": ["r²SCAN relaxation in a fixed cell, 7 runs (10 atoms, 756 k-points, spin-polarised): from 42 s (2 steps) to 3.2 min (3 steps) on 16 vCPUs, summing to 15 min."]}}